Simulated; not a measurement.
{"formula": "CaAu2F12", "space_group": "C2", "property": "second-order optical susceptibility", "method": {"name": "r²SCAN perturbation theory to third order, for the electrons at low frequency with the ions held, on the structure from r²SCAN+rVV10", "program": "The DFT code, with our own scripts for the figures over directions", "known_error": "In our tests on 17 crystals with gaps over 1.5 eV in r²SCAN, a main entry was typically 15% from the one measured with infrared light and at worst 3 times it, in NaNO₂, and small entries were far rougher."}, "notes": ["The response has local fields but no excitons, and keeps r²SCAN's own gap, which is about 2.5 eV on its k-mesh, though a mesh can miss the band edges.", "d is half of χ⁽²⁾, in Voigt's notation with x along a, y along b and z normal to both. Symmetry, and Kleinman's at low frequency, gives the entries that aren't listed, and all change sign in the inverted crystal.", "A powder's d is Kurtz and Perry's root mean square over orientations, which ignores phase matching. The largest d is a size, without its sign.", "Miller's ratio is the powder's d over the cube of the mean linear susceptibility.", "The values leave out spin–orbit coupling.", "The remaining notes are on the crystal's structure and ground state.", "In our tests on compounds of Rh, Ir, Pd, Pt or Au with oxygen or a halogen, the gap in r²SCAN+rVV10 was typically 30 to 50% narrower than HSE06's, which may itself be too wide."], "values": {"powder_d_pm_per_V": 0.09, "largest_d_with_pump_and_harmonic_polarised_alike_pm_per_V": 0.14, "light_polarised_for_that_d": "along b", "d_pm_per_V": {"d22": -0.14, "d16": 0.09, "d23": 0.07, "d14": 0.04}, "refractive_indices_for_light_polarised": {"at θ = 67° from z and φ = 0° from x": 1.615, "along b": 1.619, "at θ = 23° from z and φ = 180° from x": 1.629}, "miller_ratio_pm_per_V": 0.021}, "structure": {"cell": {"a": 5.104, "b": 8.717, "c": 9.591, "beta": 100.35}, "sites": [["Ca", "2a", 0, 0, 0], ["Au", "4c", 0.0849, 0.6629, 0.2642], ["F", "4c", 0.0921, 0.5033, 0.8614], ["F", "4c", 0.1221, 0.8126, 0.8616], ["F", "4c", 0.146, 0.1734, 0.8567], ["F", "4c", 0.1865, 0.6542, 0.6277], ["F", "4c", 0.2171, 0.0135, 0.6218], ["F", "4c", 0.2414, 0.32, 0.6213]], "relaxed_in": "r²SCAN+rVV10", "starting_structure": "a guess, made by putting other elements into another crystal's structure, and relaxing or resizing it with learned potentials"}, "ground_state": {"method": "r²SCAN+rVV10", "program": "dft", "energy_above_hull_meV_per_atom": 0, "magnetic_order": "none"}, "notes_on_the_results": {"notes": ["The remaining notes are on the crystal's structure and ground state.", "The crystal's relaxation began in space group P1 with 15 atoms in the primitive cell, and ended within 0.03 Å of the higher symmetry of space group C2.", "An estimate puts this formula's other structure higher. It rests on a stored DFT result in the DFT code's r²SCAN, shifted by a fit to the scale of the DFT code's r²SCAN+rVV10. Only the shift depends on a structure that a learned potential relaxed."]}, "run_times": {"this_property": ["r²SCAN DFPT Raman tensors and χ⁽²⁾ with their ground state (15 atoms, 75 k-points, further k-points of its own for the field's response): 3.4 min on 16 vCPUs (Intel Xeon)."]}}